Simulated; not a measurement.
{"formula": "BaCaGa2Al2", "space_group": "P-3m1", "property": "Bader charges", "method": {"name": "r²SCAN, with Bader's analysis of the density", "program": "our DFT code", "known_error": "In our tests on over 100 crystals, our DFT code's and VASP's mean charges of an element differed by 0.01 e in the median, and by about 0.3 e at most, in perchlorates, where our DFT code's match a calculation with all the electrons."}, "notes": ["A Bader charge is not an oxidation state: in a salt it's usually smaller, and in an alloy it also counts how the atoms share the space.", "Our own script averages the atoms' charges, and gives any maximum of the density on a bond between two like atoms of a non-metal or metalloid to those atoms.", "Electrons between the atoms, as in an electride, count as an atom's unless the density has a maximum there."], "structure": {"cell": {"a": 4.397, "c": 9.516}, "sites": [["Ba", "1a", 0, 0, 0], ["Ca", "1b", 0, 0, 0.5], ["Ga", "2d", "1/3", "2/3", 0.276], ["Al", "2d", "1/3", "2/3", 0.7264]], "relaxed_in": "r²SCAN", "starting_structure": "a calculated one from the Alexandria database"}, "values": {"mean_charges_e": {"Ba": 1.18, "Ca": 1.4, "Ga": -1.96, "Al": 0.67}, "mean_basin_volumes_Å3": {"Ba": 30.4, "Ca": 15.3, "Ga": 37.1, "Al": 19.8}}, "ground_state": {"method": "r²SCAN", "program": "our DFT code", "energy_above_hull_meV_per_atom": 33, "magnetic_order": "none"}, "run_times": {"this_property": ["Our DFT code, r²SCAN single point with Bader charges (6 atoms, 576 k-points): 15 s on 4 vCPUs (AMD EPYC)."]}}